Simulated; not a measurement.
{"formula": "InPO4·H2O", "space_group": "P-1", "property": "electric field gradients and quadrupole couplings", "method": {"name": "r²SCAN", "program": "dft", "known_error": "In our tests on 74 crystals, 83 quadrupole couplings of various elements lay typically 10% from the measured ones, and within 25% four times in five, though small ones can be far off."}, "notes": ["The gradients are for atoms at rest. Vzz is the tensor's principal value of largest size. A coupling is the size of eQVzz/h, for the isotope's tabulated quadrupole moment Q (Stone, IAEA, INDC(NDS)-0833, 2021). A site's number counts its element's sites in the structure's order.", "Spin–orbit coupling is left out, which can move the gradients at and beside In. In our tests it moved some heavy elements' by next to nothing, and Bi's in Bi₂Se₃ by over half.", "Our tests had no ²H. Where water or a CH₃, NH₃ or NH₄ group turns, a measured coupling is an average, and can be far smaller.", "The remaining notes are on the crystal's structure and ground state.", "The gap in r²SCAN is typically 20 to 30% too narrow, by our tests."], "caution": "Some of these results are doubtful; see the notes after them.", "values": {"sites": {"In": {"Vzz_1e21_V_per_m2": 5.47, "asymmetry": 0.22, "Vzz_axis": "at 81° to its shortest bond (to O)", "isotope": "115In", "quadrupole_coupling_size_MHz": 102, "highest_NQR_line_MHz": 17.0}, "H1": {"Vzz_1e21_V_per_m2": 3.32, "asymmetry": 0.16, "isotope": "2H", "quadrupole_coupling_size_MHz": 0.229, "highest_NQR_line_MHz": 0.181}, "H2": {"Vzz_1e21_V_per_m2": 3.26, "asymmetry": 0.16, "isotope": "2H", "quadrupole_coupling_size_MHz": 0.225, "highest_NQR_line_MHz": 0.178}, "P": {"Vzz_1e21_V_per_m2": 1.63, "asymmetry": 0.72}, "O1": {"Vzz_1e21_V_per_m2": 10.6, "asymmetry": 0.33, "isotope": "17O", "quadrupole_coupling_size_MHz": 6.59, "highest_NQR_line_MHz": 1.93}, "O2": {"Vzz_1e21_V_per_m2": 9.15, "asymmetry": 0.88, "isotope": "17O", "quadrupole_coupling_size_MHz": 5.66, "highest_NQR_line_MHz": 1.53}, "O3": {"Vzz_1e21_V_per_m2": 9.97, "asymmetry": 0.34, "isotope": "17O", "quadrupole_coupling_size_MHz": 6.17, "highest_NQR_line_MHz": 1.81}, "O4": {"Vzz_1e21_V_per_m2": -14.3, "asymmetry": 0.55, "isotope": "17O", "quadrupole_coupling_size_MHz": 8.88, "highest_NQR_line_MHz": 2.53}, "O5": {"Vzz_1e21_V_per_m2": 10.4, "asymmetry": 0.44, "isotope": "17O", "quadrupole_coupling_size_MHz": 6.43, "highest_NQR_line_MHz": 1.86}}}, "structure": {"cell": {"a": 5.452, "b": 5.532, "c": 6.565, "alpha": 97.46, "beta": 94.56, "gamma": 107.35}, "sites": [["In", "2i", 0.1402, 0.232, 0.2203], ["H", "2i", 0.4161, 0.8733, 0.7873], ["H", "2i", 0.407, 0.8533, 0.2529], ["P", "2i", 0.2317, 0.3762, 0.7446], ["O", "2i", 0.0842, 0.2709, 0.5307], ["O", "2i", 0.1391, 0.1605, 0.8816], ["O", "2i", 0.1715, 0.618, 0.8412], ["O", "2i", 0.4232, 0.0366, 0.2646], ["O", "2i", 0.4732, 0.5646, 0.2507]], "relaxed_in": "r²SCAN", "starting_structure": "a calculated one from the Alexandria database"}, "ground_state": {"method": "r²SCAN", "program": "dft", "energy_above_hull_meV_per_atom": 0, "magnetic_order": "none"}, "notes_on_the_results": {"notes": ["By Löwdin's projections, In's p orbital along the axis of Vzz holds 0.35 electrons, and the two across it 0.37 each on average. These counts move charge from anions to cations, so they compare only between sites with like neighbours, and to about 0.03 electron. In our tests an imbalance of under 0.2 electron followed the gradient poorly.", "Where the asymmetry is near 1, Vzz's sign and axis say little."]}, "run_times": {"this_property": ["r²SCAN single point with electric field gradients (18 atoms, 216 k-points): 12 s on 16 vCPUs (Intel Xeon).", "r²SCAN single point (18 atoms, 216 k-points): 18 s on 16 vCPUs (Intel Xeon).", "Together these used 8.0 vCPU-minutes."]}}